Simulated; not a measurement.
{"formula": "NaHSO4·H2O", "space_group": "Cc", "property": "Raman spectrum", "method": {"name": "harmonic modes at Γ, from force constants, Born charges and Raman tensors by perturbation theory in r²SCAN, with Placzek's formula for a powder's areas at 532 nm and 300 K, off resonance", "program": "The DFT code, with our own scripts for the modes, their symmetries and their areas", "known_error": "In our tests on 40 insulators, half of 110 measured Raman lines were met within 1.4%, and nine in ten within 7%; the line of largest area was the one that is measured strongest in 8 of 10 crystals (whose spectra we took from memory), and no efficiency was set against a measured one."}, "notes": ["Strongest means of largest area. Widths aren't calculated, and a narrow line may stand taller.", "Only a few kinds of bond are examined in naming a mode's motion, so it may also stretch others.", "The remaining notes are on the crystal's structure and ground state.", "The gap in r²SCAN is typically 20 to 30% too narrow, by our tests."], "caution": "Some of these results are doubtful; see the notes after them.", "values": {"lines_allowed_by_symmetry": 57, "strongest_line_cm-1": 1037, "strongest_line_percent_of_area": 20, "strongest_line_efficiency_1e-9_per_cm_per_sr": 38, "total_efficiency_1e-9_per_cm_per_sr": 190, "lines": [{"frequency_cm-1": 60, "symmetry": "A″", "area_percent_of_strongest": 3, "kinetic_energy_and_motion": "O 78%, S 17%"}, {"frequency_cm-1": 87, "symmetry": "A′", "area_percent_of_strongest": 4, "kinetic_energy_and_motion": "O 82%"}, {"frequency_cm-1": 92, "symmetry": "A″", "area_percent_of_strongest": 5, "kinetic_energy_and_motion": "O 88%; turns HSO₄ groups"}, {"frequency_cm-1": 97, "symmetry": "A″", "area_percent_of_strongest": "<1", "kinetic_energy_and_motion": "O 79%"}, {"frequency_cm-1": 101, "symmetry": "A′", "area_percent_of_strongest": 4, "kinetic_energy_and_motion": "O 84%; turns HSO₄ groups"}, {"frequency_cm-1": 115, "symmetry": "A′", "area_percent_of_strongest": 3, "kinetic_energy_and_motion": "O 49%, Na 39%"}, {"frequency_cm-1": 123, "symmetry": "A″", "area_percent_of_strongest": 3, "kinetic_energy_and_motion": "O 74%, S 15%"}, {"frequency_cm-1": 137, "symmetry": "A′", "area_percent_of_strongest": 2, "kinetic_energy_and_motion": "O 87%; turns HSO₄ groups"}, {"frequency_cm-1": 142, "symmetry": "A′", "area_percent_of_strongest": 1, "kinetic_energy_and_motion": "Na 73%, O 25%"}, {"frequency_cm-1": 151, "symmetry": "A″", "area_percent_of_strongest": 2, "kinetic_energy_and_motion": "O 80%"}, {"frequency_cm-1": 165, "symmetry": "A″", "area_percent_of_strongest": 2, "kinetic_energy_and_motion": "Na 80%, O 17%"}, {"frequency_cm-1": 167, "symmetry": "A″", "area_percent_of_strongest": 2, "kinetic_energy_and_motion": "O 46%, Na 46%"}, {"frequency_cm-1": 171, "symmetry": "A′", "area_percent_of_strongest": 3, "kinetic_energy_and_motion": "O 55%, Na 36%"}, {"frequency_cm-1": 194, "symmetry": "A′", "area_percent_of_strongest": 2, "kinetic_energy_and_motion": "O 85%; shifts H₂O groups"}, {"frequency_cm-1": 197, "symmetry": "A″", "area_percent_of_strongest": "<1", "kinetic_energy_and_motion": "Na 48%, O 45%"}, {"frequency_cm-1": 207, "symmetry": "A′", "area_percent_of_strongest": "<1", "kinetic_energy_and_motion": "Na 49%, O 41%"}, {"frequency_cm-1": 217, "symmetry": "A″", "area_percent_of_strongest": "<1", "kinetic_energy_and_motion": "O 65%, Na 24%"}, {"frequency_cm-1": 235, "symmetry": "A″", "area_percent_of_strongest": "<1", "kinetic_energy_and_motion": "O 89%; shifts H₂O groups"}, {"frequency_cm-1": 250, "symmetry": "A′", "area_percent_of_strongest": 1, "kinetic_energy_and_motion": "O 85%; shifts H₂O groups"}, {"frequency_cm-1": 287, "symmetry": "A′", "area_percent_of_strongest": "<1", "kinetic_energy_and_motion": "O 53%, Na 44%"}, {"frequency_cm-1": 298, "symmetry": "A″", "area_percent_of_strongest": "<1", "kinetic_energy_and_motion": "O 49%, Na 45%"}, {"frequency_cm-1": 405, "symmetry": "A′", "area_percent_of_strongest": 15, "kinetic_energy_and_motion": "O 97%; bends HSO₄ groups"}, {"frequency_cm-1": 418, "symmetry": "A″", "area_percent_of_strongest": 4, "kinetic_energy_and_motion": "O 97%; bends HSO₄ groups"}, {"frequency_cm-1": 434, "symmetry": "A′", "area_percent_of_strongest": 19, "kinetic_energy_and_motion": "O 93%; bends HSO₄ groups"}, {"frequency_cm-1": 462, "symmetry": "A″", "area_percent_of_strongest": 3, "kinetic_energy_and_motion": "O 90%; bends HSO₄ groups"}, {"frequency_cm-1": 528, "symmetry": "A″", "area_percent_of_strongest": 1, "kinetic_energy_and_motion": "H 74%, O 20%; turns H₂O groups"}, {"frequency_cm-1": 532, "symmetry": "A′", "area_percent_of_strongest": 1, "kinetic_energy_and_motion": "H 87%; turns H₂O groups"}, {"frequency_cm-1": 564, "symmetry": "A′", "area_percent_of_strongest": 7, "kinetic_energy_and_motion": "O 75%, S 21%; bends HSO₄ groups"}, {"frequency_cm-1": 568, "symmetry": "A″", "area_percent_of_strongest": 10, "kinetic_energy_and_motion": "O 67%, S 18%, H 15%; bends HSO₄ groups"}, {"frequency_cm-1": 576, "symmetry": "A′", "area_percent_of_strongest": 5, "kinetic_energy_and_motion": "O 64%, S 18%, H 18%; bends HSO₄ groups"}, {"frequency_cm-1": 579, "symmetry": "A″", "area_percent_of_strongest": 7, "kinetic_energy_and_motion": "O 63%, S 20%, H 17%; bends HSO₄ groups"}, {"frequency_cm-1": 599, "symmetry": "A″", "area_percent_of_strongest": 5, "kinetic_energy_and_motion": "O 74%, S 19%; bends HSO₄ groups"}, {"frequency_cm-1": 600, "symmetry": "A′", "area_percent_of_strongest": 11, "kinetic_energy_and_motion": "O 73%, S 17%; bends HSO₄ groups"}, {"frequency_cm-1": 665, "symmetry": "A″", "area_percent_of_strongest": "<1", "kinetic_energy_and_motion": "H 90%; turns H₂O groups"}, {"frequency_cm-1": 667, "symmetry": "A′", "area_percent_of_strongest": "<1", "kinetic_energy_and_motion": "H 79%, O 18%; turns H₂O groups"}, {"frequency_cm-1": 697, "symmetry": "A′", "area_percent_of_strongest": 1, "kinetic_energy_and_motion": "H 92%; turns H₂O groups"}, {"frequency_cm-1": 698, "symmetry": "A″", "area_percent_of_strongest": 1, "kinetic_energy_and_motion": "H 83%, O 16%; turns H₂O groups"}, {"frequency_cm-1": 836, "symmetry": "A″", "area_percent_of_strongest": 3, "kinetic_energy_and_motion": "H 90%; bends HSO₄ groups"}, {"frequency_cm-1": 843, "symmetry": "A′", "area_percent_of_strongest": 16, "kinetic_energy_and_motion": "O 61%, S 28%; stretches S–O"}, {"frequency_cm-1": 854, "symmetry": "A′", "area_percent_of_strongest": 6, "kinetic_energy_and_motion": "H 85%; bends HSO₄ groups"}, {"frequency_cm-1": 863, "symmetry": "A″", "area_percent_of_strongest": 5, "kinetic_energy_and_motion": "O 65%, S 25%; stretches S–O"}, {"frequency_cm-1": 1037, "symmetry": "A′", "area_percent_of_strongest": 100, "kinetic_energy_and_motion": "O 87%; stretches S–O symmetrically"}, {"frequency_cm-1": 1076, "symmetry": "A″", "area_percent_of_strongest": 4, "kinetic_energy_and_motion": "O 81%, S 19%; stretches S–O symmetrically"}, {"frequency_cm-1": 1188, "symmetry": "A′", "area_percent_of_strongest": 5, "kinetic_energy_and_motion": "O 51%, S 35%; stretches S–O antisymmetrically"}, {"frequency_cm-1": 1193, "symmetry": "A″", "area_percent_of_strongest": 2, "kinetic_energy_and_motion": "O 55%, S 39%; stretches S–O antisymmetrically"}, {"frequency_cm-1": 1230, "symmetry": "A′", "area_percent_of_strongest": 2, "kinetic_energy_and_motion": "O 55%, S 44%; stretches S–O antisymmetrically"}, {"frequency_cm-1": 1242, "symmetry": "A″", "area_percent_of_strongest": 3, "kinetic_energy_and_motion": "O 55%, S 45%; stretches S–O antisymmetrically"}, {"frequency_cm-1": 1315, "symmetry": "A″", "area_percent_of_strongest": "<1", "kinetic_energy_and_motion": "H 87%; bends HSO₄ groups"}, {"frequency_cm-1": 1326, "symmetry": "A′", "area_percent_of_strongest": 2, "kinetic_energy_and_motion": "H 77%; bends HSO₄ groups"}, {"frequency_cm-1": 1669, "symmetry": "A′", "area_percent_of_strongest": 3, "kinetic_energy_and_motion": "H 93%; bends H₂O groups"}, {"frequency_cm-1": 1672, "symmetry": "A″", "area_percent_of_strongest": 1, "kinetic_energy_and_motion": "H 93%; bends H₂O groups"}, {"frequency_cm-1": 2993, "symmetry": "A′", "area_percent_of_strongest": 72, "kinetic_energy_and_motion": "H 93%; stretches O–H"}, {"frequency_cm-1": 3064, "symmetry": "A″", "area_percent_of_strongest": 25, "kinetic_energy_and_motion": "H 93%; stretches O–H"}, {"frequency_cm-1": 3573, "symmetry": "A′", "area_percent_of_strongest": 75, "kinetic_energy_and_motion": "H 96%; stretches O–H symmetrically"}, {"frequency_cm-1": 3580, "symmetry": "A″", "area_percent_of_strongest": 5, "kinetic_energy_and_motion": "H 96%; stretches O–H symmetrically"}, {"frequency_cm-1": 3608, "symmetry": "A′", "area_percent_of_strongest": 19, "kinetic_energy_and_motion": "H 93%; stretches O–H antisymmetrically"}, {"frequency_cm-1": 3610, "symmetry": "A″", "area_percent_of_strongest": 10, "kinetic_energy_and_motion": "H 92%; stretches O–H antisymmetrically"}], "optical_modes_by_where_symmetry_allows_them": {"Raman and infrared": "28A′ + 29A″"}, "mean_electronic_permittivity": 2.14}, "structure": {"cell": {"a": 7.78, "b": 7.724, "c": 7.972, "beta": 117.27}, "sites": [["Na", "4a", 0, 0.0269, 0], ["H", "4a", 0.0531, 0.2599, 0.2955], ["H", "4a", 0.342, 0.3016, 0.7125], ["H", "4a", 0.3827, 0.0402, 0.4963], ["S", "4a", 0.0174, 0.3818, 0.7487], ["O", "4a", 0.0895, 0.2417, 0.6767], ["O", "4a", 0.1592, 0.4815, 0.3383], ["O", "4a", 0.3399, 0.0321, 0.0749], ["O", "4a", 0.4291, 0.1797, 0.3651], ["O", "4a", 0.4729, 0.3433, 0.7513]], "relaxed_in": "r²SCAN", "starting_structure": "a measured one from the Crystallography Open Database"}, "ground_state": {"method": "r²SCAN", "program": "dft", "energy_above_hull_meV_per_atom": 0, "magnetic_order": "none"}, "notes_on_the_results": {"notes": ["The line at 3573 cm⁻¹ is 75% as strong as the strongest, so the calculation's error could make them change places.", "In the vibration at 1037 cm⁻¹, with the largest move of an atom taken as 0.1 Å, the first-order changes of length include 0.00 to +0.03 Å for O–H (0.97 to 1.00 Å long, and changing most at 1.00), −0.04 to +0.12 Å for S–O (1.45 to 1.59 Å long, and changing most at 1.46) and −0.06 to 0.00 Å for Na–O (2.33 to 2.46 Å long, and changing most at 2.42).", "For the three strongest lines, the sites with at least 15% of the kinetic energy are: O4 (44%), O1 (22%) and O2 (21%) in the A′ line at 1037 cm⁻¹; H1 (56%) and H2 (40%) in the A′ line at 3573 cm⁻¹; H3 (93%) in the A′ line at 2993 cm⁻¹. An element's sites are numbered in the structure's order.", "Polar modes are given at their transverse frequencies, with only the Raman area that is scattered within about 15 cm⁻¹ of those. Their longitudinal and oblique waves scatter at other frequencies, up to 3632 cm⁻¹, and are left out of the lines, the total and the shares.", "A separate calculation of its harmonic spectrum, by frozen waves, found no imaginary mode at its own wavevectors."]}, "run_times": {"this_property": ["r²SCAN DFPT Γ-point phonons, permittivity and Born charges with their ground state (20 atoms, 45 k-points, further k-points of its own for the field's response): 33 s on 16 vCPUs (AMD EPYC).", "r²SCAN DFPT Raman tensors and χ⁽²⁾ with their ground state (20 atoms, 18 k-points, 48-point k-mesh for the density and further k-points of its own for the field's response): 29 s on 16 vCPUs (AMD EPYC).", "Together these used 17 vCPU-minutes."]}}